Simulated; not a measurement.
{"step": "Si2H6* → 2 SiH3*", "covered_by": "(EtCp)*, 3 in the cell, or 1.9 a nm²", "abbreviations": {"EtCp": "ethylcyclopentadienyl, C7H9"}, "face": "NiSi(111)", "about": "Part of a network of reactions for the thermal atomic layer deposition of NiSi on itself. The slab was cut from the crystal at rev-vdW-DF2's lattice (a = 5.156, b = 3.364, c = 5.600 Å), and is 8.2 Å thick, with its lowest 57% of atoms held and Ni and Si outermost. In rev-vdW-DF2 it had the lowest surface energy, by only 1 to 3%, of 39 endings of 9 low-index faces that aren't polar, each in its smallest cell, at chemical potentials midway between those of the film's equilibria with its two neighbouring solids. In rev-vdW-DF2's tests of this slab with Cl, CO and an adatom, a finer k-mesh than the energies' moved an energy of adsorption by up to 0.01 eV (0.8%), a wider cell (where the site was the same) by 0.009 eV (0.7%), and more held layers by 0.03 eV (2.3%), where the percentages are of those energies' mean size.", "method": "Plane-wave PAW DFT in our DFT code. rev-vdW-DF2 made the structures and vibrations, from starts that learned potentials proposed, and r²SCAN+rVV10, optB88-vdW and RPBE are single points on those structures. optB88-vdW is close kin to rev-vdW-DF2, so their agreement shows little. RPBE has no dispersion, so it binds large fragments too weakly, to the slab and to each other. A star marks what is adsorbed. Energies are electronic, with no zero-point energy unless they say so. PET-MAD ran with D3 dispersion. The slab is Ni56Si64, with its lowest 68 atoms held, in a cell of 1.54 nm² by 27.5 Å, with a dipole correction. Its k-mesh is 2×2 shifted for structures and 3×3 shifted for energies, which are extrapolated from a Gaussian smearing of 0.2 eV. Each energy had a search for lower electronic states. rev-vdW-DF2's also tested for a magnet, and the other methods have spin only where it found one. In a bond or a structure the slab's atoms are marked (s) and the layer's (l), and z is from the slab's highest atom under the layer alone. Atoms count as bonded within 1.22 times the sum of their covalent radii plus 0.1 Å, and hollows of different stacking aren't told apart. Wavenumbers are with the slab held still, so by the reduced mass the stretch of a bond to one of its atoms is too low, by up to about half where that atom is much the lighter. The layer is held still too, so the stretch of a heavy atom's bond to one of its light atoms can be several times too low. The layer's copies are spectators, and whatever the equation names is added to them. Every structure has that same count, which stay whole on the slab but are arranged anew, and its energy is taken against the layer alone, as its own search arranged it, which needn't be the lowest way. What is added can squeeze the spectators into the rest of a small cell, which can cost more than on a wide face at this coverage. Only a metal atom that is added, bare or in a complex, may bond to spectators, and not if one of its ligands is their like. Any other bond to one counts as another species, and so as another step. Whether such a layer would form, or last at a process's temperature, isn't tested here. Each reactant and product is at its lowest found, in a cell of its own with the whole layer. But Si2H6* was sought by landing the free molecule, so a lower form may lie behind a barrier. A path may pass through such a form, and the values still count from the given one.", "the_layer_alone_in_rev-vdW-DF2": {"copies_by_their_bonds": {"C to 1 Si (×3)": 3}}, "search": "The learned potential PET-MAD began 18 scans and 40 guesses with the bonds half made, tried tops in 112 further arrangements of the spectators, and refined the lowest. DFT tried 2 of its lowest paths, and a lower one may exist. Moves between sites, of the spectators too, are taken to be faster than the step.", "known_errors": ["Against 15 barriers of small molecules on Ru, Rh, Ir and NiAl, derived from measurements (three are those of functionals that match molecular beams, one of them RPBE), the mean absolute error was 0.41 eV (46% of the mean size) in rev-vdW-DF2, 0.50 (55%) in r²SCAN+rVV10, 0.35 (39%) in optB88-vdW and 0.16 (18%) in RPBE. On average rev-vdW-DF2 put the 7 from the gas 0.56 eV (77%) too low, the 5 splittings on the surface 0.29 eV (31%) too low and the 3 recombinations 0.28 eV (22%) too high. In rev-vdW-DF2, 29 differences between them of over 0.2 eV (0.87 on average) were 58% off, and 86% had the right sign. So rev-vdW-DF2 missed our pass mark (0.2 eV and 25%, with differences under 50% off and 85% right in sign). RPBE met it. Trends between faces are barely tested. No measured case had a halogen, a precursor or a large ligand, or was on Mo or a silicide.", "That check is of clean faces. Among spectators only two values were checked, water's binding among O on Ru and CO's barrier to burning among O on Rh (with 0.44 of a layer, against the measured 0.5), and the mean absolute error was 0.18 eV (20% of the mean size) in rev-vdW-DF2, 0.33 (37%) in r²SCAN+rVV10, 0.18 (21%) in optB88-vdW and 0.27 (30%) in RPBE. These are too few for a pass.", "A lower arrangement may exist. A fragment that is no step's reactant has seldom had such a start.", "Of 161 random states and tops on covered faces, a search twice as long from another seed found one lower by over 0.1 eV for 29 (18%), by 1.12 eV at most, and only a higher one for 25. It found one for 1 of the 2 that had none.", "In 14 random cases with no spin in the narrower cells, VASP's r²SCAN+rVV10 gave the saddles' heights over their two ends within 0.008 eV of this program's on average (1.0% of their mean size), and 0.04 eV at worst."], "outcome": "On the lowest proposed path DFT found no saddle, and its start relaxed straight to the products. The top is no stationary point: DFT relaxed it with its reacting coordinates held where PET-MAD's path was highest, and with springs on any other bond within the adsorbate that was about to part.", "top_above_the_reactants_eV": {"covered": {"rev-vdW-DF2": 0.45, "r²SCAN+rVV10": 0.24, "optB88-vdW": 0.84, "RPBE": 0.97, "range": "0.73 eV, 117% of their mean size (0.60 eV without RPBE)"}, "clean": {"rev-vdW-DF2": 0.53, "r²SCAN+rVV10": 0.53, "optB88-vdW": 0.59, "RPBE": 0.62}}, "top_above_the_free_molecule_eV": {"covered": {"rev-vdW-DF2": -0.01, "r²SCAN+rVV10": -0.2, "optB88-vdW": 0.24, "RPBE": 1.25, "range": "1.45 eV, 341% of their mean size (0.44 eV without RPBE)", "signs": "differ"}, "clean": {"rev-vdW-DF2": 0.08, "r²SCAN+rVV10": -0.07, "optB88-vdW": 0.28, "RPBE": 1.0}}, "top_above_the_products_eV": {"covered": {"rev-vdW-DF2": 1.83, "r²SCAN+rVV10": 1.82, "optB88-vdW": 2.21, "RPBE": 2.35, "range": "0.53 eV, 26% of their mean size (0.39 eV without RPBE)"}, "clean": {"rev-vdW-DF2": 1.94, "r²SCAN+rVV10": 2.0, "optB88-vdW": 2.19, "RPBE": 2.18}}, "reaction_energy_eV": {"covered": {"rev-vdW-DF2": -1.37, "r²SCAN+rVV10": -1.58, "optB88-vdW": -1.37, "RPBE": -1.38, "range": "0.21 eV, 15% of their mean size (0.21 eV without RPBE)", "signs": "agree"}, "clean": {"rev-vdW-DF2": -1.41, "r²SCAN+rVV10": -1.47, "optB88-vdW": -1.6, "RPBE": -1.56}}, "rates": {"about": "By transition-state theory, at kT/h over the highest in free energy of the top and the two sides, with no tunnelling, diffusion or count of equivalent paths. Where two fragments meet, a constant is per site, and is to be multiplied by both coverages. The adsorbate's atoms vibrate harmonically on a rigid slab, with imaginary modes and those under 50 cm⁻¹ raised to that, which understates the entropy of what is loosely bound. They leave out the layer's own vibrations and the entropy of its arrangements.", "°C": [200, 300, 400], "forward": {"rev-vdW-DF2_zero_point_change_to_the_top_eV": -0.11, "rev-vdW-DF2_prefactor_over_the_top_at_300_°C_per_s": "1.5e+10", "log10_rate_constant_per_s": {"rev-vdW-DF2": [6.5, 7.1, 7.5], "r²SCAN+rVV10": [8.8, 9.0, 9.1], "optB88-vdW": [2.4, 3.7, 4.6], "RPBE": [1.0, 2.6, 3.7], "range": [7.8, 6.4, 5.4], "range_without_RPBE": [6.4, 5.3, 4.5]}}, "backward": {"rev-vdW-DF2_zero_point_change_to_the_top_eV": -0.11, "rev-vdW-DF2_prefactor_over_the_top_at_300_°C_per_s": "2.5e+11", "log10_rate_constant_per_s": {"rev-vdW-DF2": [-6.9, -3.7, -1.5], "r²SCAN+rVV10": [-6.8, -3.7, -1.4], "optB88-vdW": [-11.0, -7.1, -4.3], "RPBE": [-12.5, -8.3, -5.4], "range": [5.7, 4.6, 4.0], "range_without_RPBE": [4.2, 3.4, 2.9]}}, "from_the_gas": {"about": "Of an ideal gas that is trapped at every collision, and then either leaves or takes this step, on 15 sites a nm². It assumes a free way to where the path begins, which may be a ready hole in the layer, so the real chance may be orders of magnitude lower.", "collisions_per_site_and_s_at_10_Pa": [10000.0, 9300.0, 8600.0], "log10_chance_per_collision_if_the_way_in_is_free": {"rev-vdW-DF2": [-4.2, -4.3, -4.3], "r²SCAN+rVV10": [-2.1, -2.5, -2.8], "optB88-vdW": [-6.9, -6.5, -6.2], "RPBE": [-17.6, -15.3, -13.7], "range": [15.5, 12.8, 10.9], "range_without_RPBE": [4.8, 4.0, 3.4]}}}, "in_rev-vdW-DF2": {"apart": {"Si2H6*": "it lies clear of the slab", "SiH3*": "Si to 1 Si"}, "along_the_path": {"top": {"eV_against_the_top_on_the_structures_mesh": 0.0, "parting_Si1–Si5_Å": 3.07, "bonded": "Si to 1 Ni and 3 Si; H to 1 Ni (×2); Si to 1 Ni and 2 Si; H to 1 Si"}, "after": {"eV_against_the_top_on_the_structures_mesh": -0.53, "parting_Si1–Si5_Å": 3.26, "bonded": "Si to 1 Ni and 3 Si; H to 1 Ni (×2); Si to 1 Ni and 1 Si"}}, "at_the_top": {"bonds_to_the_slab_Å": {"Si1–Ni(s)": [2.41], "Si1–Si(s)": [2.5, 2.5, 2.84], "H2–Ni(s)": [1.55], "Si5–Ni(s)": [2.38], "Si5–Si(s)": [2.64, 2.69], "H6–Si(s)": [1.71], "H7–Ni(s)": [1.57]}, "own_bonds_Å": {"Si1–H2": 1.77, "Si1–H3": 1.51, "Si1–H4": 1.51, "Si5–H6": 1.71, "Si5–H7": 1.73, "Si5–H8": 1.53}, "bader_charge_e": -0.55, "bader_charges_e": {"Si1": 1.53, "H2": -0.39, "H3": -0.64, "H4": -0.63, "Si5": 1.24, "H6": -0.66, "H7": -0.4, "H8": -0.6}, "work_function_eV": {"the_layer_alone": 3.83, "with_it": 3.86}, "wavenumbers_cm-1": "48i 127 140 195 219 271 366 390 427 506 509 551 618 672 874 940 1065 1083 1299 1602 1617 1906 2002 2050", "to_the_nearest_spectators_Å": ["H4–H(l) 1.89", "H4–H(l) 2.26", "Si1–H(l) 3.18"], "structure_Å": "Si1 0.00 0.00 1.24; H2 -0.85 1.55 1.21; H3 0.74 0.50 2.45; H4 -1.16 -0.77 1.84; Si5 2.43 -1.77 1.87; H6 3.68 -0.65 1.55; H7 3.27 -3.19 1.34; H8 3.06 -2.26 3.18; Si(s) -2.05 -0.40 -0.69; Ni(s) -0.76 1.65 -0.34; Si(s) 1.61 0.89 -0.46; Si(s) 0.78 -1.91 -0.19; Ni(s) 2.86 -2.95 -0.16; Si(s) 4.19 -1.05 -0.03; H(l) -2.47 0.07 2.92; H(l) -1.82 -2.89 2.25; H(l) 0.41 2.80 2.67"}}, "notes": ["Si2H6* is bound differently on the clean face (Si to 2 Ni and 1 Si; H to 1 Ni (×2)), so the two faces' values are of unlike states.", "Some of the clean face's values are from a cell of another width.", "In RPBE the reactant lies above the free molecule at this structure, so barriers and rates from that state mean little there."], "doubts": ["The barrier to getting through the layer from the gas has no estimate here, and may be what limits this step.", "Some of these results are doubtful; see the notes after them."], "notes_on_the_results": {"doubts": ["In rev-vdW-DF2 3 of 5 starts of Si2H6* on the clean face didn't stay as they were. The lowest of those became SiH3SiH2* + H*, 0.91 eV below the given state, which may be short-lived."]}, "run_times": ["a search for a fragment's layers with the learned potential PET-MAD (200 atoms): 2,948 s on 16 vCPUs (AMD EPYC).", "anneals by molecular dynamics, and relaxations with a learned potential, and not DFT (168 atoms): 89 s on one shared H100.", "relaxations with a learned potential, and not DFT (168 atoms): 2 s on one shared H100.", "rev-vdW-DF2 relaxation of a slab in our DFT code, 5 runs (168 atoms): 301 to 651 s each on 16 vCPUs (AMD EPYC).", "rev-vdW-DF2 single point on a slab in our DFT code, with a search for lower electronic states, 3 runs (168 to 176 atoms): 46 to 1,029 s each on 16 vCPUs (AMD EPYC, Intel Xeon).", "a search for a fragment's poses with the learned potential PET-MAD (128 atoms): 842 s on 16 vCPUs (Intel Xeon).", "a search for a step's saddles with the learned potential PET-MAD, 2 runs (128 to 176 atoms): 4,807 to 5,009 s each on 16 vCPUs (AMD EPYC, Intel Xeon).", "a search for a fragment's poses among spectators with the learned potential PET-MAD (176 atoms): 1,787 s on 16 vCPUs (AMD EPYC).", "rev-vdW-DF2 search for a saddle and its ends in our DFT code, with the learned potential PET-MAD choosing the steps (176 atoms): 3,178 s on 16 vCPUs (AMD EPYC).", "r²SCAN+rVV10 single point on a slab in our DFT code, with a search for lower electronic states, 2 runs (168 to 176 atoms): 381 to 475 s each on 16 vCPUs (AMD EPYC).", "optB88-vdW single point on a slab in our DFT code, with a search for lower electronic states, 2 runs (168 to 176 atoms): 100 to 131 s each on 16 vCPUs (AMD EPYC).", "RPBE single point on a slab in our DFT code, with a search for lower electronic states, 2 runs (168 to 176 atoms): 120 to 245 s each on 16 vCPUs (AMD EPYC, Intel Xeon).", "rev-vdW-DF2 force constants of an adsorbate by finite differences in our DFT code, 2 runs (176 atoms): 906 to 1,216 s each on 16 vCPUs (Intel Xeon)."]}